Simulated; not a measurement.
{"formula": "LaYIn6", "space_group": "P-6m2", "property": "plasma frequency and Fermi velocity", "method": {"name": "r²SCAN", "program": "The DFT code and BoltzTraP2 26.3.1", "known_error": "In our tests on 28 metals, its plasma frequencies missed the measured ones by 13% in the median and were mostly too high, most of all in the magnets Fe and FeSn, at 1.7 and 2.6 times the measured."}, "notes": ["BoltzTraP2 interpolated the bands from 560 irreducible k-points. The sums over the Fermi surface are at 300 K, without spin–orbit coupling. The plasma frequency is Drude's, unscreened. All electrons are taken to have one mean free path λ, which isn't calculated. Correlations that make electrons heavier are left out."], "caution": "The crystal's structure or ground state is in some doubt; see the notes after the results.", "values": {"plasma_frequency_eV": 3.86, "rms_fermi_velocity_1e5_m_per_s": 6.66, "resistivity_times_mean_free_path_1e-16_ohm_m2": 22.9, "lowest_plasma_frequency_eV": 3.39, "highest_plasma_frequency_eV": 4.67, "resistivity_times_mean_free_path_along_best_axis_1e-16_ohm_m2": 16.1, "resistivity_times_mean_free_path_along_worst_axis_1e-16_ohm_m2": 29.2}, "structure": {"cell": {"a": 6.856, "c": 5.095}, "sites": [["La", "1a", 0, 0, 0], ["Y", "1d", "1/3", "2/3", 0.5], ["In", "3j", 0.5084, 0.4916, 0], ["In", "3k", 0.8187, 0.1813, 0.5]], "relaxed_in": "r²SCAN", "starting_structure": "a calculated one from the Alexandria database"}, "ground_state": {"method": "r²SCAN", "program": "dft", "energy_above_hull_meV_per_atom": 39, "magnetic_order": "none"}, "notes_on_the_results": {"notes": ["The plasma frequency is 3.39 eV in the ab plane and 4.67 along c, with a root mean square of 3.86. On their own k-mesh, these sums have 0.33 states per eV and atom at the Fermi level.", "The resistivity times λ is 29.2 × 10⁻¹⁶ Ω m² in the ab plane and 16.1 along c, with a harmonic mean of 22.9.", "The remaining notes are on the crystal's structure and ground state.", "Another structure of this formula, one from the Materials Project in space group P4/mmm, lies 35 meV per atom below the crystal."]}, "run_times": {"this_property": ["r²SCAN single point with band energies, 2 runs (8 atoms, 288 k-points): 25 s (bands at 40 k-points) and 34 s (bands at 98 k-points) on 4 vCPUs (Intel Xeon).", "r²SCAN single point with band energies, 5 runs (8 atoms, 288 k-points): from 14 s (bands at 240 k-points) to 31 s (bands at 320 k-points) on 16 vCPUs, summing to 1.9 min.", "BoltzTraP2, band interpolation and Boltzmann transport, 4 runs (8 atoms, 5 bands): from 5 s (40 irreducible k-points) to 8 s (560 irreducible k-points) on 4 vCPUs (AMD EPYC), summing to 26 s.", "Together these used 35 vCPU-minutes."]}}